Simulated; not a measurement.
{"formula": "AgCd2AlO4", "space_group": "I-42m", "property": "surface energy and band edges", "of": {"face": "(0 0 1)", "termination": "half a plane of Cd, with 2 O at 1.19 Å beneath it as cut"}, "method": {"name": "r²SCAN on a slab, with HSE06 for the band edges that are marked so", "program": "dft", "known_error": "In our tests on ten faces, ionisation energies were on average 0.4 eV off in HSE06 and 0.8 in r²SCAN, and up to 1.1 and 1.7 too low (MgO), and seven faces' affinities 0.3 and 0.4 eV off on average, and up to 0.9 and 1.2; the surface energy is untested."}, "notes": ["The cut leaves half of one plane on each side, and a face that ends in a whole plane can have very different values.", "The cut breaks 15.3 Cd–O (2.19 Å) bonds per nm², for the two new faces together.", "The slab is bare and stoichiometric. A learned potential (PET-OMat) chose its cut and starting positions, from which r²SCAN relaxed it, with its middle held. A reconstruction may have been missed.", "The remaining notes are on the crystal's structure and ground state.", "r²SCAN puts Cu's and Ag's filled d levels too high, so such a compound's gap is typically 0.8 to 1.5 eV too narrow, and can close."], "structure": {"cell": {"a": 5.116, "c": 8.756}, "sites": [["Ag", "2a", 0, 0, 0], ["Cd", "4d", 0, 0.5, 0.25], ["Al", "2b", 0, 0, 0.5], ["O", "8i", 0.2011, 0.2011, 0.3854]], "relaxed_in": "r²SCAN", "starting_structure": "a calculated one from the Alexandria database", "slab": {"atoms": 40, "thickness_A": 21.9, "surface_cell": {"a": 5.12, "b": 5.12, "gamma": 90.0}}}, "values": {"surface_energy_J_per_m2": 1.28, "ionisation_energy_eV": 5.0, "electron_affinity_eV": 4.73, "ionisation_energy_hse06_eV": 5.7, "electron_affinity_hse06_eV": 4.34, "gap_at_face_eV": 0.28, "tensile_surface_stress_averaged_over_directions_N_per_m": -0.6, "outer_atoms_move_out_from_slab_middle_A": {"Cd": -0.76}}, "ground_state": {"method": "r²SCAN", "program": "dft", "energy_above_hull_meV_per_atom": 93, "magnetic_order": "none"}, "run_times": {"this_property": ["The learned potential PET-OMat, first guess at the structure, which DFT may not use (8 atoms): 8 s on 4 vCPUs (Intel Xeon).", "The learned potential PET-OMat, screening and relaxations of candidate slabs, 4 runs (at most 128 atoms): from 67 s (1 face) to 13 min (13 faces) on 16 vCPUs (AMD EPYC), summing to 17 min.", "r²SCAN single point, 7 runs (cell with vacuum): from 17 s (48 atoms, 8 k-points) to 85 s (48 atoms, 80 k-points) on 16 vCPUs (AMD EPYC), summing to 4.5 min.", "r²SCAN single point, 6 runs: from 18 s (8 atoms, 288 k-points) to 73 s (8 atoms, 1,920 k-points) on 4 vCPUs (AMD EPYC), summing to 3.7 min.", "r²SCAN single point, 3 runs: from 17 s (8 atoms, 250 k-points) to 59 s (8 atoms, 260 k-points) on 4 vCPUs, summing to 1.9 min.", "r²SCAN single point (48 atoms, 18 k-points, cell with vacuum): 4 s on one H100 GPU.", "r²SCAN relaxation in a fixed cell (48 atoms, 15 k-points, cell with vacuum, 5 steps): 2.1 min on 4 vCPUs (Intel Xeon 6975P-C).", "r²SCAN relaxation in a fixed cell, 5 runs (cell with vacuum): from 18 s (24 atoms, 16 k-points, 7 steps) to 99 s (80 atoms, 15 k-points, 6 steps) on 16 vCPUs (AMD EPYC), summing to 3.2 min.", "r²SCAN single point with band energies, 3 runs (cell with vacuum): from 44 s (40 atoms, 36 k-points, bands at 28 k-points) to 2.6 min (80 atoms, 18 k-points, bands at 18 k-points) on 16 vCPUs (AMD EPYC), summing to 4.2 min.", "r²SCAN single point with band energies, 2 runs (8 atoms, bands at 1 k-point): 8 s (147 k-points) and 10 s (6×6×6 k-mesh) on 4 vCPUs (AMD EPYC).", "HSE06 single point with band energies (8 atoms, 147 k-points, bands at 2 k-points): 21 s on 16 vCPUs (Intel Xeon).", "HSE06 single point, 3 runs (cell with vacuum): from 34 s (24 atoms, 9 k-points) to 2.8 min (48 atoms, 8 k-points) on 16 vCPUs (AMD EPYC), summing to 4.5 min.", "Together these used 9.6 vCPU-hours and 4 s of an H100.", "These runs were for 4 cuts of its faces together."]}}